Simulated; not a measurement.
{"formula": "SO2", "space_group": "Aea2", "property": "effective masses", "method": {"name": "r²SCAN+rVV10 without spin–orbit coupling or phonons, as the bare bands' conductivity masses, averaged over each edge's carriers at 300 K", "program": "The DFT code and BoltzTraP2 26.3.1", "known_error": "We have no test on crystals of molecules, whose masses depend strongly on the functional, and whose real carriers often hop as small polarons."}, "notes": ["A carrier's mass is the harmonic mean over directions.", "The distance to the next band is the least at one k-point, among the states within 0.1 eV of the edge.", "Coordinates of k are in the reciprocal axes of the conventional cell.", "The remaining notes are on the crystal's structure and ground state.", "In a crystal of molecules, the gap in r²SCAN+rVV10 was typically 35 to 45% narrower than by G₀W₀ in our tests."], "values": {"electron_mass_mₑ": 2.4, "electron_masses_by_direction_mₑ": {"along c": 1.4, "along b": 2.9, "along a": 5.4}, "electron_density_of_states_mass_mₑ": 2.8, "effective_density_of_conduction_states_at_300_K_per_cm3": 1.2e+20, "conduction_bottom_at": "Γ", "distance_to_the_next_conduction_band_eV": 0.22, "hole_mass_mₑ": 2.0, "hole_masses_by_direction_mₑ": {"along c": 1.3, "along b": 1.9, "along a": 4.5}, "hole_density_of_states_mass_mₑ": 2.1, "effective_density_of_valence_states_at_300_K_per_cm3": 7.7e+19, "valence_top_at": "zone-boundary point k = (0, 0, 1)", "distance_to_the_next_valence_band_eV": 0.12}, "structure": {"cell": {"a": 5.861, "b": 5.793, "c": 5.995}, "sites": [["S", "4a", 0, 0, 0], ["O", "8b", 0.1438, 0.1538, 0.127]], "relaxed_in": "r²SCAN+rVV10", "starting_structure": "a measured one from the Crystallography Open Database"}, "ground_state": {"method": "r²SCAN+rVV10", "program": "dft", "energy_above_hull_meV_per_atom": 0, "magnetic_order": "none"}, "notes_on_the_results": {"notes": ["The remaining notes are on the crystal's structure and ground state.", "Its volume ends 8% smaller than in the measured structure from which it began. The calculation leaves out thermal and zero-point expansion."]}, "run_times": {"this_property": ["r²SCAN+rVV10 single point with band energies, 2 runs (6 atoms, 96 k-points): 8 s (bands at 213 k-points) and 11 s (bands at 93 k-points) on 4 vCPUs (AMD EPYC).", "r²SCAN+rVV10 single point with band energies, 3 runs (6 atoms, 96 k-points): from 5 s (bands at 256 k-points) to 8 s (bands at 320 k-points) on 16 vCPUs (AMD EPYC), summing to 20 s.", "BoltzTraP2, band interpolation and Boltzmann transport (6 atoms, 4 bands, 522 irreducible k-points): 7 s on 4 vCPUs (AMD EPYC).", "Together these used 7.1 vCPU-minutes."]}}